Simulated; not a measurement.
{"formula": "MgI2·H2O", "space_group": "Pnma", "property": "relaxed structure and formation energy", "method": {"name": "r²SCAN+rVV10", "program": "dft", "known_error": "On molecular and organic crystals with hydrogen in our tests, none with a Hubbard U, it put 14 formation energies 0.1 eV per atom below their measured enthalpies, and made volumes 5% too small, on average. Its competing phases and elements may have used any of our builds. Put on one zero, their energies agreed within 0.13 meV per atom in nine of ten, but about one magnetic run in fifty ended in another state."}, "notes": ["A learned potential took the relaxation's first steps, and DFT finished it. No distortion of lower symmetry was looked for, except any that an order of spins or orbitals brings, so the crystal may be unstable against one.", "The values with spin–orbit coupling rest on a further run, with no atom moved. All the others leave it out.", "The hull is built from a list of measured and predicted phases of these elements, in the same method. Most of those were relaxed by a learned potential and then loosely by DFT, which in a few left the potential's cell as it was.", "The formation energy leaves out zero-point energy, which matters with so much hydrogen.", "A label such as H1 counts that element's sites, in the structure's order.", "The formation energy is relative to hcp Mg, O₂ molecules, H₂ molecules and solid I₂.", "Our list of phases has no other structure of this formula, so none was compared.", "The gap in r²SCAN+rVV10 is typically 20 to 30% too narrow, by our tests.", "With spin–orbit coupling a gap in r²SCAN+rVV10 is usually too narrow, so it needn't be nearer the real one than the gap without."], "values": {"formation_energy_eV_per_atom": -1.192, "energy_above_hull_meV_per_atom": 0, "cohesive_energy_eV_per_atom": 3.23, "band_gap_eV": 4.45, "gap_is_direct": true, "least_direct_gap_eV": 4.45, "density_g_per_cm3": 3.85, "volume_Å3_per_atom": 21.31, "magnetic_order": "none", "formation_energy_with_spin_orbit_eV_per_atom": -1.183, "band_gap_with_spin_orbit_eV": 4.16, "least_direct_gap_with_spin_orbit_eV": 4.16, "dimensions_of_bonding": 1, "is_polar": false, "nearest_neighbours_Å": {"O–H": 0.97, "Mg–O": 2.01, "H–I": 2.6, "Mg–I": 2.9}, "neighbours": {"Mg": "1 O at 2.01 Å and 5 I (2 at 2.90, 1 at 2.94 and 2 at 2.97 Å) [MgOI₅ octahedron]", "O": "2 H at 0.97 Å (109° apart) and 1 Mg at 2.01 Å", "H1": "1 O at 0.97 Å, facing 1 I at 2.60 Å (O–H···I 166°)", "H2": "1 O at 0.97 Å, facing 1 I at 2.65 Å (O–H···I 168°)", "I1": "2 H at 2.60 and 2.65 Å (bonded to other atoms) and 2 Mg at 2.90 Å (Mg–I–Mg 93°)", "I2": "3 Mg (1 at 2.94 and 2 at 2.97 Å)"}, "lowest_mixture_of_other_formulas": [{"formula": "MgI2·2H2O", "space_group": "C2/m", "share_of_atoms": 0.75, "formation_energy_eV_per_atom": -1.179, "structure_is_from": "OQMD"}, {"formula": "MgI2", "space_group": "P-3m1", "share_of_atoms": 0.25, "formation_energy_eV_per_atom": -1.223, "structure_is_from": "the Materials Project"}], "energy_above_that_mixture_meV_per_atom": -2}, "structure": {"cell": {"a": 9.899, "b": 4.19, "c": 12.333}, "sites": [["Mg", "4c", 0.185, 0.25, 0.0287], ["O", "4c", 0.3156, 0.25, 0.153], ["H", "4c", 0.2925, 0.25, 0.2299], ["H", "4c", 0.4134, 0.25, 0.1462], ["I", "4c", 0.1695, 0.25, 0.4163], ["I", "4c", 0.4759, 0.25, 0.6406]], "relaxed_in": "r²SCAN+rVV10", "before_relaxation": {"source": "a guess, made by putting other elements into another crystal's structure, and relaxing or resizing it with learned potentials", "space_group": "Pnma", "cell": {"a": 10.041, "b": 4.184, "c": 12.55}, "sites": [["Mg", "4c", 0.1858, 0.25, 0.0256], ["O", "4c", 0.3201, 0.25, 0.144], ["H", "4c", 0.2997, 0.25, 0.2198], ["H", "4c", 0.4162, 0.25, 0.1355], ["I", "4c", 0.1771, 0.25, 0.4085], ["I", "4c", 0.4709, 0.25, 0.6374]]}}, "notes_on_the_results": {"notes": ["Through its 1 O and 5 I, Mg shares edges with 4 Mg.", "The strongest bonds, judged by their lengths, form chains, and the shortest contact between those is H–I at 2.60 Å. Between atoms other than H it is O–I at 3.55 Å.", "No moments survive from a start with parallel spins.", "The band gap is direct, at Γ."]}, "run_times": {"relaxation_and_ground_state": ["The learned potential PET-MAD, first guess at the structure, which DFT may not use (24 atoms): 10 s on 4 vCPUs (AMD EPYC).", "r²SCAN+rVV10 single point (24 atoms, 20 k-points, spin-polarised): 10 s on 16 vCPUs (Intel Xeon).", "r²SCAN+rVV10 single point (24 atoms, 12 k-points): 8 s on 4 vCPUs (AMD EPYC).", "r²SCAN+rVV10 relaxation, 2 runs (24 atoms): 13 s (20 k-points, 7 steps) and 15 s (84 k-points, 2 steps) on 16 vCPUs (Intel Xeon).", "r²SCAN+rVV10 single point with band energies (24 atoms, 20 k-points, bands at 54 k-points): 14 s on 16 vCPUs (Intel Xeon).", "r²SCAN+rVV10 single point with band energies (24 atoms, 20 k-points, bands at 4 k-points): 22 s on 4 vCPUs (Intel Xeon).", "r²SCAN+rVV10+SOC single point with band energies, 2 runs (24 atoms, 12 k-points): 22 s (bands at 12 k-points) and 32 s (with a search for the band edges over many further k-points) on 16 vCPUs.", "Together these used 31 vCPU-minutes."]}}